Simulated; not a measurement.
{"formula": "HfCuAl", "space_group": "Amm2", "property": "a calculation that gave no result", "of": {"calculation": "a calculation of field gradients", "settings": {"element": "Cu", "spin_orbit": false}}, "method": {"name": "a calculation of field gradients, for the crystal as relaxed in r²SCAN", "program": "dft"}, "notes": ["The remaining notes are on the crystal's structure and ground state.", "r²SCAN can give a metal moments that are too large, or that the real one lacks, and can choose the wrong order."], "structure": {"cell": {"a": 8.264, "b": 5.201, "c": 8.841}, "sites": [["Hf", "4c", 0.1817, 0, 0], ["Hf", "4c", 0.3068, 0, 0.3308], ["Cu", "2a", 0, 0, 0.495], ["Cu", "2b", 0.5, 0, 0.8289], ["Cu", "4d", 0, 0.2406, 0.2529], ["Al", "4c", 0.2373, 0, 0.6695], ["Al", "4e", 0.5, 0.2426, 0.074]], "relaxed_in": "r²SCAN", "starting_structure": "a calculated one from the Materials Project"}, "ground_state": {"method": "r²SCAN", "program": "dft", "energy_above_hull_meV_per_atom": 58, "magnetic_order": "ferromagnetic"}, "notes_on_the_results": {"notes": ["The electrons settled in another state when they were calculated again.", "The remaining notes are on the crystal's structure and ground state.", "The crystal lies 58 meV per atom above another structure of this formula, one from Alexandria in space group P-62m."]}, "run_times": {"this_calculation": ["r²SCAN single point with electric field gradients, 3 runs (12 atoms, spin-polarised): from 4.0 min (500 k-points) to 5.2 min (960 k-points) on 16 vCPUs (Intel Xeon), summing to 13 min."]}}